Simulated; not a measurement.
{"material": "amorphous Si₀.₉Be₀.₁O₁.₉ on GaN", "family": "amorphous insulators on GaN and silicon carbide", "design": {"channel": "GaN", "host": "Si", "guest": "Be", "share": 0.1, "nitrogen": 0}, "what": "one cell of amorphous Si₀.₉Be₀.₁O₁.₉", "formula": "Be4O76Si36", "method": "Quenched from the melt with the learned potential PET-MAD, which also gave the vibrations, and relaxed with its cell in r²SCAN (our DFT code). The gap with vibrations is from one snapshot, so its difference from the gap at rest is noisy. A gap is at Γ. It passes over one filled level for every 20 anions, and up to as many empty ones that are spread over fewer than ten atoms. The optical permittivity is from r²SCAN in VASP.", "check_against_measurements": {"summary": "Barriers for holes were compared with 18 photoemission values from three groups, mostly of simple oxides on GaN. A change of insulator within one group's values was 0.63 eV off, against 1.03 eV for predicting no change, but among the metal oxides alone it was hardly better than predicting no change. Barriers for electrons failed the same check (1.6 eV off, no better than no change), and oxynitrides, the interface's own dipole and the other properties are unchecked.", "properties": {"barrier for holes": {"bar": "missed, with an error in a change of 0.63 eV, where 0.5 was allowed and predicting no change gives 1.03", "least_change_taken_as_resolved": "0.65 eV"}}, "failed": {"barrier for electrons": "an error in a change of 1.63 eV, against a bar of 0.50 and 1.60 for predicting no change"}}, "caveats": ["The hybrid's gaps of these glasses can miss those of real films by about 2 eV either way. Silica's is 9.9 eV against a measured 8.9 (Afanas'ev and Stesmans, 2000), and MgO's barriers on GaN are 2.3 eV for holes and 0.1 for electrons, against a measured 1.2 and 2.8 (Supardan and colleagues, 2019)."], "caution": "Some of these results are doubtful; see the notes after them.", "quench_ps": 13.8, "partly_crystallised": false, "density_g_cm3": 2.202, "optical_permittivity_zz": 2.14, "gap_ev": {"r2scan": 5.844, "hse06": 6.965, "dielectric_dependent_pbe0": 9.993, "dielectric_dependent_pbe0_with_vibrations": 9.712}, "cations": {"Be": {"anions_around": 2.75, "median_bond_angstrom": 1.488}, "Si": {"anions_around": 4.0, "median_bond_angstrom": 1.619}}, "largest_force_left_ev_angstrom": 0.043, "structure_from_learned_potential": {"lattice_angstrom": [[11.864, 0.0, 0.0], [0.0, 11.864, 0.0], [0.0, 0.0, 11.864]], "sites_fractional": [["O", 0.7208, 0.9919, 0.7856], ["Si", 0.7784, 0.9843, 0.9122], ["O", 0.9846, 0.1417, 0.4909], ["Si", 0.7578, 0.2209, 0.0093], ["Si", 0.2277, 0.8772, 0.189], ["O", 0.9067, 0.4515, 0.4011], ["O", 0.843, 0.2482, 0.6325], ["Si", 0.6608, 0.2929, 0.2487], ["Be", 0.0007, 0.8168, 0.097], ["O", 0.1565, 0.992, 0.5654], ["O", 0.8658, 0.7023, 0.5322], ["O", 0.5327, 0.9145, 0.8597], ["O", 0.2714, 0.4662, 0.5595], ["O", 0.3302, 0.8494, 0.1012], ["Si", 0.5141, 0.4582, 0.7717], ["O", 0.017, 0.6208, 0.3137], ["O", 0.7846, 0.9753, 0.312], ["Si", 0.7136, 0.067, 0.3886], ["O", 0.9117, 0.806, 0.2202], ["O", 0.1622, 0.2054, 0.605], ["O", 0.588, 0.0306, 0.4269], ["Si", 0.4179, 0.2923, 0.3333], ["O", 0.6125, 0.7107, 0.8563], ["Si", 0.7054, 0.6141, 0.8267], ["O", 0.1073, 0.2196, 0.2194], ["O", 0.0796, 0.1702, 0.9885], ["Si", 0.7818, 0.5005, 0.3742], ["Be", 0.9279, 0.7966, 0.4962], ["O", 0.2505, 0.2189, 0.8226], ["Si", 0.4296, 0.7563, 0.1065], ["O", 0.2325, 0.5279, 0.9577], ["Be", 0.8967, 0.2947, 0.7373], ["Si", 0.1899, 0.4084, 0.0038], ["O", 0.9501, 0.7791, 0.9885], ["O", 0.4348, 0.3728, 0.4429], ["Si", 0.5628, 0.2153, 0.8432], ["O", 0.2955, 0.3183, 0.0041], ["O", 0.5247, 0.3092, 0.2517], ["O", 0.3232, 0.0744, 0.6891], ["O", 0.997, 0.0219, 0.2542], ["Si", 0.2741, 0.1996, 0.6832], ["O", 0.9567, 0.2015, 0.8148], ["Si", 0.9722, 0.0662, 0.7927], ["O", 0.7624, 0.6311, 0.705], ["Si", 0.1177, 0.0906, 0.2636], ["O", 0.7769, 0.0761, 0.5077], ["Si", 0.9105, 0.6616, 0.2365], ["Si", 0.0301, 0.5083, 0.3936], ["O", 0.2105, 0.0138, 0.2005], ["O", 0.1248, 0.4924, 0.7297], ["O", 0.2685, 0.8221, 0.312], ["O", 0.7033, 0.1856, 0.3225], ["Si", 0.3407, 0.6007, 0.92], ["Si", 0.4548, 0.0361, 0.3995], ["O", 0.4158, 0.1618, 0.371], ["O", 0.1148, 0.4128, 0.3459], ["O", 0.9201, 0.4144, 0.7726], ["O", 0.6833, 0.2469, 0.8943], ["O", 0.5514, 0.1138, 0.7519], ["Si", 0.1141, 0.1121, 0.5133], ["O", 0.3719, 0.9911, 0.4987], ["O", 0.3635, 0.2855, 0.6342], ["O", 0.2249, 0.6646, 0.6338], ["O", 0.9205, 0.6079, 0.1121], ["O", 0.4485, 0.7132, 0.6609], ["O", 0.5527, 0.9118, 0.639], ["O", 0.0747, 0.5489, 0.516], ["O", 0.0825, 0.3774, 0.9197], ["O", 0.2815, 0.0858, 0.9713], ["Si", 0.7487, 0.6481, 0.5709], ["Si", 0.1683, 0.3396, 0.2443], ["Si", 0.8778, 0.1324, 0.5772], ["O", 0.4201, 0.5167, 0.8494], ["O", 0.7972, 0.6161, 0.2978], ["O", 0.7294, 0.8682, 0.9629], ["O", 0.5438, 0.8039, 0.0523], ["O", 0.4821, 0.4731, 0.6387], ["O", 0.6907, 0.2687, 0.1188], ["Si", 0.2868, 0.9747, 0.6035], ["Si", 0.9126, 0.9255, 0.3037], ["Si", 0.525, 0.7898, 0.5764], ["Si", 0.4052, 0.8176, 0.3325], ["O", 0.3969, 0.6447, 0.0352], ["O", 0.0064, 0.5826, 0.8991], ["O", 0.8784, 0.2758, 0.0066], ["O", 0.4718, 0.1874, 0.944], ["O", 0.3014, 0.322, 0.2699], ["O", 0.7241, 0.5369, 0.4932], ["O", 0.4544, 0.7295, 0.2393], ["O", 0.6443, 0.7334, 0.5505], ["O", 0.1503, 0.4156, 0.1323], ["O", 0.4544, 0.7898, 0.4574], ["O", 0.7945, 0.6165, 0.9281], ["Si", 0.9175, 0.6495, 0.9789], ["Si", 0.028, 0.4706, 0.8255], ["Be", 0.9866, 0.2516, 0.9432], ["Si", 0.5874, 0.9814, 0.7526], ["O", 0.4435, 0.9456, 0.2985], ["O", 0.2951, 0.8628, 0.6761], ["O", 0.5083, 0.3249, 0.7889], ["O", 0.1081, 0.0371, 0.8093], ["O", 0.7533, 0.0818, 0.0046], ["O", 0.3085, 0.7041, 0.8364], ["O", 0.9115, 0.9887, 0.8858], ["Si", 0.1638, 0.1112, 0.9073], ["Si", 0.3402, 0.2071, 0.9426], ["O", 0.1684, 0.1123, 0.3895], ["O", 0.1151, 0.8249, 0.1423], ["Si", 0.3196, 0.7329, 0.7033], ["Si", 0.1712, 0.5417, 0.6114], ["Si", 0.3898, 0.4017, 0.5672], ["Si", 0.6039, 0.8227, 0.9337], ["O", 0.9603, 0.8863, 0.4232], ["O", 0.7132, 0.407, 0.3034], ["O", 0.9278, 0.0394, 0.6681], ["O", 0.6361, 0.4979, 0.8129]]}, "structure_after_r2scan": {"lattice_angstrom": [[12.132, 0.032, -0.159], [0.032, 11.899, -0.304], [-0.159, -0.304, 11.831]], "sites_fractional": [["O", 0.7236, 0.9833, 0.7869], ["Si", 0.7811, 0.9805, 0.9145], ["O", 0.9853, 0.1163, 0.493], ["Si", 0.75, 0.2212, 0.0176], ["Si", 0.2259, 0.8664, 0.1867], ["O", 0.9148, 0.4501, 0.3876], ["O", 0.8522, 0.2338, 0.6311], ["Si", 0.6602, 0.2903, 0.2617], ["Be", 0.9997, 0.8095, 0.1004], ["O", 0.1698, 0.9848, 0.5592], ["O", 0.8569, 0.7302, 0.5498], ["O", 0.5375, 0.9253, 0.863], ["O", 0.2595, 0.4656, 0.5558], ["O", 0.3252, 0.8387, 0.0983], ["Si", 0.5106, 0.4571, 0.7665], ["O", 0.0196, 0.6172, 0.3056], ["O", 0.7876, 0.9784, 0.304], ["Si", 0.7151, 0.065, 0.3875], ["O", 0.9144, 0.8027, 0.2206], ["O", 0.1533, 0.1981, 0.6089], ["O", 0.5905, 0.0323, 0.4191], ["Si", 0.4149, 0.2831, 0.3342], ["O", 0.6072, 0.7194, 0.8636], ["Si", 0.6968, 0.6234, 0.8269], ["O", 0.1132, 0.213, 0.2175], ["O", 0.0739, 0.1878, 0.9912], ["Si", 0.7919, 0.5025, 0.3727], ["Be", 0.917, 0.8187, 0.5065], ["O", 0.2372, 0.2219, 0.8262], ["Si", 0.4361, 0.7624, 0.103], ["O", 0.2453, 0.5489, 0.9768], ["Be", 0.9025, 0.2841, 0.7383], ["Si", 0.2014, 0.4256, 0.004], ["O", 0.9422, 0.7784, 0.991], ["O", 0.4197, 0.3589, 0.451], ["Si", 0.5612, 0.2171, 0.8355], ["O", 0.3073, 0.338, 0.9992], ["O", 0.5268, 0.3027, 0.2675], ["O", 0.3217, 0.0816, 0.6929], ["O", 0.9983, 0.0176, 0.2525], ["Si", 0.2636, 0.2021, 0.6875], ["O", 0.9395, 0.1889, 0.8243], ["Si", 0.9677, 0.0553, 0.7978], ["O", 0.7534, 0.6437, 0.7085], ["Si", 0.1179, 0.0856, 0.2615], ["O", 0.7784, 0.06, 0.5084], ["Si", 0.912, 0.6592, 0.2339], ["Si", 0.0349, 0.5084, 0.3844], ["O", 0.2068, 0.0032, 0.1998], ["O", 0.1205, 0.5119, 0.724], ["O", 0.2704, 0.8146, 0.308], ["O", 0.7082, 0.1882, 0.3356], ["Si", 0.3501, 0.6022, 0.9171], ["Si", 0.4579, 0.0336, 0.4], ["O", 0.4116, 0.1529, 0.3643], ["O", 0.1206, 0.4125, 0.3398], ["O", 0.9368, 0.4017, 0.7683], ["O", 0.6716, 0.2461, 0.9068], ["O", 0.5598, 0.1098, 0.7458], ["Si", 0.1149, 0.0997, 0.5127], ["O", 0.3846, 0.9959, 0.5054], ["O", 0.3447, 0.2952, 0.6488], ["O", 0.2292, 0.671, 0.6275], ["O", 0.9165, 0.6059, 0.1066], ["O", 0.451, 0.7102, 0.657], ["O", 0.556, 0.9044, 0.6394], ["O", 0.0731, 0.5578, 0.5091], ["O", 0.1069, 0.3969, 0.9084], ["O", 0.2738, 0.1068, 0.9802], ["Si", 0.75, 0.6589, 0.5741], ["Si", 0.1733, 0.335, 0.2379], ["Si", 0.882, 0.1142, 0.5776], ["O", 0.4133, 0.5011, 0.8487], ["O", 0.8042, 0.615, 0.2971], ["O", 0.7283, 0.873, 0.9699], ["O", 0.5406, 0.829, 0.0586], ["O", 0.4678, 0.475, 0.6376], ["O", 0.686, 0.2613, 0.1309], ["Si", 0.2976, 0.9759, 0.6039], ["Si", 0.9132, 0.9268, 0.3023], ["Si", 0.5235, 0.7831, 0.5734], ["Si", 0.4039, 0.8117, 0.3305], ["O", 0.4267, 0.6511, 0.0204], ["O", 0.9974, 0.584, 0.8945], ["O", 0.8667, 0.2796, 0.0164], ["O", 0.461, 0.1959, 0.9221], ["O", 0.3045, 0.3143, 0.2627], ["O", 0.7473, 0.5426, 0.496], ["O", 0.4575, 0.7281, 0.2335], ["O", 0.6374, 0.7242, 0.5409], ["O", 0.1565, 0.4118, 0.1289], ["O", 0.4489, 0.7852, 0.4564], ["O", 0.7881, 0.6177, 0.9265], ["Si", 0.9108, 0.649, 0.9759], ["Si", 0.0357, 0.4742, 0.8203], ["Be", 0.9634, 0.2363, 0.9526], ["Si", 0.5923, 0.9783, 0.7532], ["O", 0.4405, 0.9378, 0.3007], ["O", 0.3096, 0.867, 0.677], ["O", 0.5268, 0.3241, 0.7688], ["O", 0.1026, 0.0396, 0.8182], ["O", 0.7585, 0.0837, 0.0048], ["O", 0.3189, 0.7005, 0.8306], ["O", 0.9114, 0.9792, 0.8885], ["Si", 0.1575, 0.1261, 0.9117], ["Si", 0.3352, 0.2189, 0.9401], ["O", 0.1651, 0.1101, 0.3902], ["O", 0.1145, 0.8114, 0.1418], ["Si", 0.3265, 0.7351, 0.7], ["Si", 0.1677, 0.5511, 0.6066], ["Si", 0.3736, 0.4001, 0.5712], ["Si", 0.602, 0.8349, 0.941], ["O", 0.9567, 0.8908, 0.4235], ["O", 0.7134, 0.4084, 0.3103], ["O", 0.9287, 0.0233, 0.6695], ["O", 0.6265, 0.5099, 0.8061]]}, "notes_on_the_results": {"known_limit": "Against 12 measured cases on GaN and SiC, ten of this method's conduction edges were within about 0.8 eV, as often high as low. MgO's was about 3 eV too low, and that of an oxide of Al and Ti 1.5 eV too high. So a change in the barrier for electrons between insulators was no better than predicting none. "}, "run_times": ["r²SCAN and HSE06 on the channel's crystal in our DFT code (4 atoms): 11 s on 16 vCPUs (Intel Xeon).", "melt, quench and vibrations of the glass with PET-MAD, 6 runs (116 atoms): 2,391 to 2,605 s each on 4 vCPUs (AMD EPYC).", "r²SCAN relaxation of the glass in our DFT code, 6 runs (116 atoms): 122 to 390 s each on 16 vCPUs (AMD EPYC, Intel Xeon).", "levels of the glass in our DFT code, once with HSE06 and twice with dielectric-dependent PBE0, 6 runs (116 atoms): 245 to 318 s each on 16 vCPUs (AMD EPYC, Intel Xeon).", "melt and quench of the insulator on the channel with PET-MAD, 10 runs (299 atoms): 760 to 2,266 s each on 16 vCPUs (AMD EPYC, Intel Xeon).", "r²SCAN relaxation of the stack in our DFT code, 10 runs (389 atoms): 322 to 597 s each on 16 vCPUs (AMD EPYC, Intel Xeon)."]}